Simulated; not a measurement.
{"formula": "Ba2ScAlS5", "space_group": "Cmc2_1", "property": "effective masses", "method": {"name": "r²SCAN+rVV10 without spin–orbit coupling or phonons, as the bare bands' conductivity masses, averaged over each edge's carriers at 300 K", "program": "The DFT code and BoltzTraP2 26.3.1", "known_error": "In our tests against HSE06 with spin–orbit coupling, r²SCAN's mean masses were 8% off for the electrons of 12 semiconductors and 13% off for the holes of nine, which were mostly too light."}, "notes": ["A carrier's mass is the harmonic mean over directions.", "The distance to the next band is the least at one k-point, among the states within 0.1 eV of the edge.", "Coordinates of k are in the reciprocal axes of the conventional cell.", "The remaining notes are on the crystal's structure and ground state.", "The gap in r²SCAN+rVV10 is typically 20 to 30% too narrow, by our tests."], "structure": {"cell": {"a": 3.941, "b": 17.802, "c": 12.74}, "sites": [["Ba", "4a", 0, 0.119, 0], ["Ba", "4a", 0, 0.1318, 0.3665], ["Sc", "4a", 0, 0.2084, 0.6605], ["Al", "4a", 0, 0.438, 0.2506], ["S", "4a", 0, 0.0507, 0.654], ["S", "4a", 0, 0.2945, 0.0309], ["S", "4a", 0, 0.3148, 0.3021], ["S", "4a", 0, 0.3452, 0.6802], ["S", "4a", 0, 0.4995, 0.4004]], "relaxed_in": "r²SCAN+rVV10", "starting_structure": "a calculated one from the Alexandria database"}, "values": {"electron_mass_mₑ": 0.61, "electron_masses_by_direction_mₑ": {"along a": 0.36, "along c": 0.65, "along b": 1.7}, "electron_density_of_states_mass_mₑ": 0.7, "effective_density_of_conduction_states_at_300_K_per_cm3": 1.5e+19, "conduction_bottom_at": "zone-boundary point k = (0, 1, 0)", "distance_to_the_next_conduction_band_eV": 0.42, "hole_mass_mₑ": 2.4, "hole_masses_by_direction_mₑ": {"along b": 1.6, "along a": 3.2, "along c": 3.2}, "hole_density_of_states_mass_mₑ": 3.5, "effective_density_of_valence_states_at_300_K_per_cm3": 1.6e+20, "valence_top_at": "Γ", "distance_to_the_next_valence_band_eV": 0.0}, "ground_state": {"method": "r²SCAN+rVV10", "program": "dft", "energy_above_hull_meV_per_atom": 21, "magnetic_order": "none"}, "run_times": {"this_property": ["r²SCAN+rVV10 single point with band energies, 6 runs (18 atoms, 24 k-points): from 15 s (bands at 34 k-points) to 58 s (bands at 320 k-points) on 16 vCPUs (AMD EPYC), summing to 3.6 min.", "r²SCAN+rVV10 single point with band energies (18 atoms, 24 k-points, bands at 1 k-point): 20 s on 4 vCPUs (AMD EPYC).", "BoltzTraP2, band interpolation and Boltzmann transport (18 atoms, 10 bands, 455 irreducible k-points): 15 s on 4 vCPUs (Intel Xeon).", "Together these used 61 vCPU-minutes."]}}